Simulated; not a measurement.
{"formula": "WMoS4", "space_group": "Amm2", "property": "relaxed structure and formation energy", "method": {"name": "r²SCAN+rVV10", "program": "our DFT code", "known_error": "On layered crystals in our tests, it missed measured formation enthalpies by 0.08 eV per atom and volumes by 1.9% on average. Its competing phases and elements may have used one too. Put on one zero, their energies agreed within 0.13 meV per atom in nine of ten, but about one magnetic run in fifty ended in another state."}, "notes": ["A learned potential took the relaxation's first steps, and DFT finished it. No distortion of lower symmetry was looked for, except any that an order of spins or orbitals brings, so the crystal may be unstable against one.", "The values with spin–orbit coupling rest on a further run, with no atom moved. All the others leave it out. In our tests on six compounds, our DFT code and VASP differed by 0.01 eV per atom on average in the coupling's effect on the formation energy.", "The hull is built from a list of measured and predicted phases of these elements, in the same method. Most of those were relaxed by a learned potential and then loosely by DFT, which in a few left the potential's cell as it was.", "In our tests the cohesive energies of 22 transition metals missed by 0.4 eV per atom on average, and a compound carries its elements' errors in proportion.", "A label such as S1 counts that element's sites, in the structure's order.", "The formation energy is relative to bcc W, bcc Mo and orthorhombic S₈.", "The gap in r²SCAN+rVV10 is typically 20 to 30% too narrow, by our tests."], "caution": "Some of these results are doubtful; see the notes after them.", "structure": {"cell": {"a": 3.179, "b": 12.642, "c": 5.488}, "sites": [["W", "2a", 0, 0, 0], ["Mo", "2b", 0.5, 0, 0.4978], ["S", "4d", 0, 0.1233, 0.3319], ["S", "4e", 0.5, 0.1231, 0.8329]], "relaxed_in": "r²SCAN+rVV10", "before_relaxation": {"source": "a calculated one from the Open Quantum Materials Database", "space_group": "Amm2", "cell": {"a": 3.178, "b": 17.602, "c": 5.504}, "sites": [["W", "2a", 0, 0, 0], ["Mo", "2b", 0.5, 0, 0.4967], ["S", "4d", 0, 0.089, 0.3312], ["S", "4e", 0.5, 0.089, 0.832]]}}, "values": {"formation_energy_eV_per_atom": -0.95, "energy_above_hull_meV_per_atom": 3, "cohesive_energy_eV_per_atom": 5.4, "band_gap_eV": 1.11, "gap_is_direct": false, "least_direct_gap_eV": 1.77, "density_g_per_cm3": 6.14, "volume_Å3_per_atom": 18.38, "magnetic_order": "none", "formation_energy_with_spin_orbit_eV_per_atom": -0.938, "band_gap_with_spin_orbit_eV": 1.07, "least_direct_gap_with_spin_orbit_eV": 1.59, "dimensions_of_bonding": 2, "is_polar": true, "nearest_neighbours_Å": {"W–S": 2.4, "Mo–S": 2.41}, "neighbours": {"W": "6 S (2 at 2.40 and 4 at 2.41 Å), 4 Mo (2 at 3.16 and 2 at 3.18 Å) and 2 W at 3.18 Å [WS₆ trigonal prism]", "Mo": "6 S at 2.41 Å, 4 W (2 at 3.16 and 2 at 3.18 Å) and 2 Mo at 3.18 Å [MoS₆ trigonal prism]", "S1": "1 W at 2.40 Å and 2 Mo at 2.41 Å", "S2": "2 W at 2.41 Å and 1 Mo at 2.41 Å"}, "lowest_mixture_of_other_formulas": [{"formula": "MoS2", "space_group": "P6_3/mmc", "share_of_atoms": 0.5, "formation_energy_eV_per_atom": -0.991, "structure_is_from": "the Materials Project"}, {"formula": "WS2", "space_group": "P6_3/mmc", "share_of_atoms": 0.5, "formation_energy_eV_per_atom": -0.916, "structure_is_from": "the Materials Project"}], "energy_above_that_mixture_meV_per_atom": 3}, "measured": ["Measured on MoWS4 (alloy, P63/mmc): band gap 1.4 eV (photoluminescence at ambient conditions).", "Measured on Mo0.5W0.5S2 (alloy, P63/mmc): smallest direct gap 1.86 eV (300 K, A exciton transition energy, exciton binding not added).", "Measured on MoWS4 (alloy, P63/mmc): smallest direct gap 1.92 eV (80 K, reflectance)."], "notes_on_the_results": {"notes": ["In a separate calculation of its elastic constants at 0 K, a strain lowered the structure's energy, so it came out mechanically unstable. These values are for it undistorted.", "The crystal's relaxation moved far from the starting structure.", "The strongest bonds, judged by their lengths, form layers, and the shortest contact between those is S–S at 3.58 Å.", "Another structure of this formula, one from the Materials Project in space group P-6m2, lies 3 meV per atom below the crystal, which counts as a tie, and its volume is about 2% smaller.", "No moments survive from a start with parallel spins.", "The band gap is indirect, from the zone-boundary point k = (0, 1, 0) to a point near k = (0.33, 0, 0). The least direct gap lies at a point near k = (0.33, 0, 0). Here k is in the reciprocal axes of the conventional cell."]}, "run_times": {"relaxation_and_ground_state": ["The learned potential PET-MAD, first guess at the structure, which DFT may not use (6 atoms): 9 s on 4 vCPUs (Intel Xeon).", "Our DFT code, r²SCAN+rVV10 single point, 2 runs (6 atoms): 4 s (48 k-points) and 11 s (60 k-points, spin-polarised) on 4 vCPUs (AMD EPYC).", "Our DFT code, r²SCAN+rVV10 relaxation, 2 runs (6 atoms): 10 s (105 k-points, 5 steps) and 17 s (60 k-points, 12 steps) on 4 vCPUs (AMD EPYC).", "Our DFT code, r²SCAN+rVV10 relaxation (6 atoms, 324 k-points, 3 steps): 8 s on 16 vCPUs (AMD EPYC).", "Our DFT code, r²SCAN+rVV10 single point with band energies, 3 runs (6 atoms, 105 k-points): from 5 s (bands at 39 k-points) to 8 s (bands at 109 k-points) on 4 vCPUs (AMD EPYC), summing to 18 s.", "Our DFT code, r²SCAN+rVV10+SOC single point with band energies (6 atoms, 48 k-points, bands at 13 k-points): 9 s on 4 vCPUs (AMD EPYC).", "Together these used 7.3 vCPU-minutes."]}}